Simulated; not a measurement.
{"formula": "Rb3Dy2BiTe6", "space_group": "C2/m", "property": "refractive index and optical absorption", "method": {"name": "r²SCAN+rVV10 by independent particles, moved to HSE06's gap, without excitons, local fields, phonons or spin–orbit coupling", "program": "our DFT code", "known_error": "We have no test with 4f electrons held in the core, and in our tests on 54 other crystals with direct gaps over 1.2 eV, it missed the refractive index measured below the gap by 3% on average."}, "notes": ["The onsets share the error of HSE06's gap. In our tests on 56 compounds of Tl, Pb or Bi, HSE06 without spin–orbit coupling missed the measured gap by 0.5 eV on average, and was usually too wide.", "Coordinates of k are in the reciprocal axes of the conventional cell.", "The remaining notes are on the crystal's structure and ground state.", "Dy is calculated as trivalent, with its 4f electrons held in the core, so their moment and levels are left out. Its PAW file is pslibrary's, regenerated with an added f projector that was set by agreement with VASP.", "Without spin–orbit coupling, the gap in r²SCAN+rVV10 of a compound of Pb, Bi or Po can be far wider than the real one, as it is in PbTe and Bi₂Te₃."], "values": {"refractive_index_at_long_wavelengths": 2.67, "electronic_permittivity": 7.13, "refractive_index_at_589_nm": 3.03, "refractive_index_at_589_nm_by_polarisation": {"perpendicular to the ab plane": 2.78, "along b": 3.15, "along a": 3.15}, "birefringence_at_long_wavelengths": 0.214, "birefringence_at_589_nm": 0.37, "abbe_number": 5.0, "onset_of_direct_absorption_at_1_per_μm_eV": 2.95, "onset_above_band_gap_eV": 0.28, "onset_of_direct_absorption_at_10_per_μm_eV": 2.95, "direct_absorption_at_589_nm_per_μm": 0, "efficiency_of_an_ideal_solar_cell_0.5_μm_thick_by_direct_absorption_percent": 4.6}, "structure": {"cell": {"a": 7.823, "b": 13.548, "c": 8.817, "beta": 107.19}, "sites": [["Rb", "2a", 0, 0, 0], ["Rb", "4g", 0, 0.3352, 0], ["Dy", "4h", 0, 0.1669, 0.5], ["Bi", "2d", 0, 0.5, 0.5], ["Te", "4i", 0.2288, 0, 0.7017], ["Te", "8j", 0.2367, 0.3309, 0.7025]], "relaxed_in": "r²SCAN+rVV10", "starting_structure": "a calculated one from the Alexandria database"}, "ground_state": {"method": "r²SCAN+rVV10", "program": "our DFT code", "energy_above_hull_meV_per_atom": 3, "magnetic_order_without_4f_moments": "none"}, "notes_on_the_results": {"notes": ["Every transition is moved up by 0.37 eV, which makes the least direct gap 2.95 eV, as in HSE06. The band gap in HSE06 is 2.67 eV, and without phonons nothing is absorbed between the two.", "The transition across r²SCAN+rVV10's least direct gap, at a point near k = (0, 0.41, 0), is allowed: its Kane energy 2|p|²/m is 2.25 eV, as a mean over polarisations.", "Some polarisation reaches 1 per μm at 2.95 eV, and at 3.05 eV all of them do, a spread of 0.10 eV. The first polarisation lies along b and the last perpendicular to the ab plane, 90° apart.", "Up to 10 eV, the mean ε₂, smoothed by 0.1 eV, has peaks of 19 at 3.7 eV, 6.9 at 5.5 eV and 6.7 at 6.7 eV.", "Sunlight (AM1.5G) offers 4.3 mA/cm² above the band gap of 2.67 eV, of which a film 500 nm thick on a mirror, with no reflection at its front, absorbs 2.1 by direct transitions. With only the radiative loss of a perfect absorber with that gap, a film's efficiency would be 4.6%.", "With Bi, spin–orbit coupling could lower the edge by anything from almost nothing to about 1.2 eV, and no value from this spectrum is corrected for that. If p, d or f levels of Bi and Te form a band edge, spin–orbit coupling mixes them, which can shrink the spread between polarisations. The 4f electrons of Dy are held in the core, so every transition from or to them is missing, and the real crystal can absorb light below these onsets."]}, "run_times": {"this_property": ["Our DFT code, HSE06 single point with band energies (12 atoms, 3×3×3 k-mesh, bands at 8 k-points): 2.4 min on 16 vCPUs (AMD EPYC).", "Our DFT code, r²SCAN+rVV10 single point with independent-particle optics (12 atoms, 36 k-points, 166 bands, k·p interpolation between the k-points): 2.4 min on 4 vCPUs (Intel Xeon).", "Our DFT code, r²SCAN+rVV10 single point with independent-particle optics (12 atoms, 36 k-points, 1 k-point for the optics, 40 empty bands): 74 s on 4 vCPUs (Intel Xeon).", "Together these used 52 vCPU-minutes."]}}